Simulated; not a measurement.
{"formula": "Mg3MnNi2", "space_group": "Fd-3m", "property": "surface energy and work function", "of": {"face": "(1 1 0)", "terminations": ["half a plane of Ni, with 2 Mg at 0.32 Å beneath it as cut", "half a plane of Ni, with Mg2MnNi2 at 1.29 Å beneath it as cut"]}, "method": {"name": "r²SCAN on a slab", "program": "dft", "known_error": "In our r²SCAN tests on four faces of Fe and Ni, work functions were 0.25 to 1.0 eV too low, and Fe's mean surface energy matched measurement; other magnets' are untested."}, "notes": ["The slab was started in the crystal's magnetic order, and no other was tried at the face.", "The surface stress is rough: in our test on one face of a metal, it went from 0.8 to 1.9 N/m with the mesh and the thickness.", "The moments are sizes, for each element's outermost atoms, however deep those lie. Each is within a sphere whose radius is about 0.4 of its atom's shortest bond, so a change in that bond at the face changes the value by that alone.", "The cut leaves half of one plane on each side, and a face that ends in a whole plane can have very different values.", "The cut breaks 21.5 Mg–Mg (2.98 to 3.23 Å), 17.2 Mg–Ni (2.78 to 2.84 Å), 7.5 Mn–Ni (2.46 Å), 6.5 Mg–Mn (2.85 Å) and 3.2 Ni–Ni (2.59 Å) bonds per nm², for the two new faces together.", "The slab's two sides differ, so its energy and stress are their means, and any pair of numbers is in the order of the terminations.", "The slab is bare and stoichiometric. A learned potential (PET-OMat) chose its cut and starting positions, from which r²SCAN relaxed it, with its middle held. A reconstruction may have been missed, and no other thickness was tried.", "The remaining notes are on the crystal's structure and ground state.", "r²SCAN can give a metal moments that are too large, or that the real one lacks, and can choose the wrong order."], "caution": "The crystal's structure or ground state is in some doubt; see the notes after the results.", "structure": {"origin_choice": 2, "cell": {"a": 11.458}, "sites": [["Mg", "48f", 0.4255, 0.125, 0.125], ["Mn", "16c", 0, 0, 0], ["Ni", "32e", 0.2048, 0.2048, 0.2048]], "relaxed_in": "r²SCAN", "starting_structure": "a calculated one from the Materials Project", "slab": {"atoms": 72, "thickness_A": 12.2, "surface_cell": {"a": 8.1, "b": 11.46, "gamma": 90.0}}}, "values": {"mean_surface_energy_J_per_m2": 1.38, "work_function_eV": [3.8, 3.9], "mean_tensile_surface_stress_averaged_over_directions_N_per_m": 0.6, "outer_atoms_move_out_from_slab_middle_A": [{"Ni": -0.4}, {"Ni": -0.28}], "moment_within_spheres_of_topmost_atoms_μB": [{"Ni": 0.25, "Mn": 3.82}, {"Ni": 0.64, "Mn": 3.73}], "their_moment_within_spheres_in_the_crystal_μB": [{"Ni": 0.4, "Mn": 3.39}, {"Ni": 0.4, "Mn": 3.39}]}, "ground_state": {"method": "r²SCAN", "program": "dft", "energy_above_hull_meV_per_atom": 0, "magnetic_order": "ferromagnetic", "kind_of_order_is_decided_in_this_method": false}, "notes_on_the_results": {"notes": ["Another cut of this face gives 1.41 J/m², as the mean of its two sides.", "The remaining notes are on the crystal's structure and ground state.", "The magnetic order is undecided, since the lowest states are too close to rank with confidence."]}, "run_times": {"this_property": ["The learned potential PET-OMat, first guess at the structure, which DFT may not use (24 atoms): 9 s on 4 vCPUs (AMD EPYC).", "The learned potential PET-OMat, screening and relaxations of candidate slabs, 3 runs (at most 96 atoms): from 49 s (1 face) to 2.1 min (6 faces) on 16 vCPUs, summing to 4.7 min.", "r²SCAN relaxation in a fixed cell, 5 runs (spin-polarised, cell with vacuum): from 53 s (48 atoms, 25 k-points, 4 steps) to 9.8 min (72 atoms, 20 k-points, 5 steps) on 16 vCPUs, summing to 17 min.", "r²SCAN relaxation in a fixed cell (96 atoms, 15 k-points, spin-polarised, cell with vacuum, 4 steps): 11 s on one H100 GPU.", "r²SCAN single point, 3 runs (spin-polarised): from 3.4 min (48 atoms, 49 k-points, cell with vacuum) to 12 min (24 atoms, 560 k-points) on 4 vCPUs, summing to 27 min.", "r²SCAN single point, 8 runs (spin-polarised): from 80 s (48 atoms, 49 k-points, cell with vacuum) to 11 min (72 atoms, 35 k-points, cell with vacuum) on 16 vCPUs, summing to 34 min.", "Together these used 16 vCPU-hours and 11 s of an H100.", "These runs were for 6 cuts of its faces together."]}}